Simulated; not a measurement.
{"material": "amorphous Zr₀.₈Si₀.₂O₂ on InP", "family": "amorphous insulators on silicon, germanium and other cubic channels", "design": {"channel": "InP", "host": "Zr", "guest": "Si", "share": 0.2, "nitrogen": 0}, "what": "one periodic stack of amorphous Zr₀.₈Si₀.₂O₂ and InP(001), with two interfaces", "formula": "In48Zr36O102P40Si9", "method": "A stack is periodic, with two abrupt interfaces on InP(001), and has no native oxide, interlayer, hydrogen or fixed charge. Both of the channel's faces end in In. The insulator has just enough extra anions to take the electrons of the faces' cut bonds. The insulator was melted and quenched between the faces by the learned potential PET-MAD, with every mass set to 25 u, under restraints that keep the channel whole, its back bonds free of anions, the anions apart and the film unpolarised. Then r²SCAN relaxed it for up to about eight steps at one k-point, with the channel's inner planes held, and lined up the two sides by the potentials at their atoms. The insulator's edges are medians over 6 cells of the glass alone, which PET-MAD quenched and r²SCAN relaxed. They are from PBE0 with 1/ε∞ of exact exchange, in one snapshot of PET-MAD's zero-point and 300 K vibrations. The channel's edges are HSE06's at r²SCAN's lattice, with the valence edge raised as spin–orbit coupling raises r²SCAN's. The code is our DFT code, but for the channel's lattice and spin–orbit shift and the glass's ε∞, which are VASP's.", "check_against_measurements": {"summary": "This method failed its check, against internal photoemission from one group on 12 channels and photoemission from seven groups on silicon. Between channels, a change in the insulator's conduction edge over the channel's valence edge was 0.68 eV off (root mean square), where 0.5 was allowed and predicting no change gives 0.70. A change of insulator was 0.69 eV off for electrons, against 0.64, and 0.87 for holes, against 0.92. Without silica, both were about twice as far off as predicting no change. Against internal photoemission, the conduction edges of insulators other than silica lay 0.5 eV too low on silicon, on average, and 0.5 eV too high on germanium. Barriers for holes were 0.7 eV too high on average, and Al₂O₃'s and HfO₂'s on silicon 0.9 to 2.3 eV too high. Nine of the alloy channels weren't compared, SiGe among them. The channel's gap, which the barrier for electrons subtracts, is unchecked, as are the density, the permittivity and the bonds.", "properties": {}}, "caveats": ["The potential feels no long-range field, and it sets where the ions near the interface end up, and so the interface's dipole. Melting eight pairs again in r²SCAN moved their mean barriers by up to 0.7 eV, and the standard errors leave that out.", "A stack has a gap if r²SCAN gives it over 0.3 eV at its one k-point. The others are averaged in, and the mean is unsound if they are the majority.", "By our own rule, a cell is partly crystallised if its cations' strongest Bragg peak is over half a perfect crystal's. Glassy ones have 0.15 to 0.4 of it, and some lie between.", "The hybrid's gaps of these glasses can miss those of real films by about 2 eV either way. Silica's is 9.9 eV against a measured 8.9 (Afanas'ev and Stesmans, 2000)."], "this_stack": {"electron_barrier_ev": 2.46, "hole_barrier_ev": 2.312, "r2scan_gap_at_one_k_point_ev": 1.818}, "mean_of_all_stacks": {"electron_barrier_ev": 2.471, "hole_barrier_ev": 2.301, "percent_with_a_gap": 100.0}, "partly_crystallised": false, "strongest_bragg_peak_of_the_cations": 0.284, "mean_atom_of_the_channel_faces": {"bonds_to_insulator_anions": 2.312, "bonds_to_insulator_cations": 0.188, "bonds_along_the_face": 0.0, "share_with_under_four_bonds": 0.0}, "largest_force_left_ev_angstrom": 0.091, "quench_ps": 13.8, "structure_from_learned_potential": {"lattice_angstrom": [[11.81, 0.0, 0.0], [0.0, 11.81, 0.0], [0.0, 0.0, 30.789]], "sites_fractional": [["In", 0.0579, 0.0105, 0.4816], ["In", 0.2544, 0.2544, 0.4746], ["In", 0.998, 0.5386, 0.4769], ["In", 0.2668, 0.7604, 0.4947], ["In", 0.5348, 0.0488, 0.4811], ["In", 0.785, 0.2464, 0.4841], ["In", 0.5356, 0.514, 0.4793], ["In", 0.7331, 0.7551, 0.4826], ["P", 0.1238, 0.3907, 0.4355], ["P", 0.3896, 0.1377, 0.4281], ["P", 0.1505, 0.8716, 0.4323], ["P", 0.3872, 0.6351, 0.4383], ["P", 0.65, 0.374, 0.4349], ["P", 0.9022, 0.1201, 0.4349], ["P", 0.6276, 0.8919, 0.4353], ["P", 0.8707, 0.6503, 0.4287], ["In", 0.0067, 0.257, 0.3844], ["In", 0.2603, 0.0068, 0.3834], ["In", 0.0108, 0.7621, 0.3835], ["In", 0.259, 0.5109, 0.3865], ["In", 0.5141, 0.2628, 0.383], ["In", 0.7609, 0.0066, 0.3853], ["In", 0.5031, 0.7575, 0.3856], ["In", 0.7571, 0.5073, 0.3838], ["P", 0.125, 0.125, 0.3356], ["P", 0.375, 0.375, 0.3356], ["P", 0.125, 0.625, 0.3356], ["P", 0.375, 0.875, 0.3356], ["P", 0.625, 0.125, 0.3356], ["P", 0.875, 0.375, 0.3356], ["P", 0.625, 0.625, 0.3356], ["P", 0.875, 0.875, 0.3356], ["In", 0.0, 0.0, 0.2877], ["In", 0.25, 0.25, 0.2877], ["In", 0.0, 0.5, 0.2877], ["In", 0.25, 0.75, 0.2877], ["In", 0.5, 0.0, 0.2877], ["In", 0.75, 0.25, 0.2877], ["In", 0.5, 0.5, 0.2877], ["In", 0.75, 0.75, 0.2877], ["P", 0.125, 0.375, 0.2397], ["P", 0.375, 0.125, 0.2397], ["P", 0.125, 0.875, 0.2397], ["P", 0.375, 0.625, 0.2397], ["P", 0.625, 0.375, 0.2397], ["P", 0.875, 0.125, 0.2397], ["P", 0.625, 0.875, 0.2397], ["P", 0.875, 0.625, 0.2397], ["In", 0.0, 0.25, 0.1918], ["In", 0.25, 0.0, 0.1918], ["In", 0.0, 0.75, 0.1918], ["In", 0.25, 0.5, 0.1918], ["In", 0.5, 0.25, 0.1918], ["In", 0.75, 0.0, 0.1918], ["In", 0.5, 0.75, 0.1918], ["In", 0.75, 0.5, 0.1918], ["P", 0.125, 0.125, 0.1438], ["P", 0.375, 0.375, 0.1438], ["P", 0.125, 0.625, 0.1438], ["P", 0.375, 0.875, 0.1438], ["P", 0.625, 0.125, 0.1438], ["P", 0.875, 0.375, 0.1438], ["P", 0.625, 0.625, 0.1438], ["P", 0.875, 0.875, 0.1438], ["In", 0.0044, 0.9993, 0.0946], ["In", 0.2494, 0.2475, 0.0922], ["In", 0.0023, 0.5025, 0.0937], ["In", 0.2486, 0.7448, 0.0936], ["In", 0.4977, 0.0016, 0.0966], ["In", 0.7533, 0.2443, 0.0972], ["In", 0.4942, 0.5042, 0.0979], ["In", 0.7485, 0.7507, 0.0967], ["P", 0.125, 0.3806, 0.0422], ["P", 0.3661, 0.1053, 0.0466], ["P", 0.1185, 0.8694, 0.0437], ["P", 0.3663, 0.6081, 0.0457], ["P", 0.6134, 0.3648, 0.0569], ["P", 0.877, 0.1242, 0.045], ["P", 0.6257, 0.8773, 0.0488], ["P", 0.868, 0.6286, 0.046], ["In", 0.9764, 0.2742, 0.9985], ["In", 0.2713, 0.9468, 0.9912], ["In", 0.9555, 0.7846, 0.9969], ["In", 0.259, 0.4747, 0.9824], ["In", 0.493, 0.2455, 0.0055], ["In", 0.7497, 0.0004, 0.9988], ["In", 0.4949, 0.7439, 0.0085], ["In", 0.7471, 0.4768, 0.0117], ["O", 0.3708, 0.9834, 0.6135], ["O", 0.6488, 0.2219, 0.9662], ["O", 0.1705, 0.847, 0.9384], ["O", 0.1378, 0.6871, 0.877], ["O", 0.2314, 0.6332, 0.9548], ["Zr", 0.3013, 0.22, 0.9233], ["O", 0.9034, 0.8764, 0.7614], ["O", 0.1875, 0.2463, 0.766], ["O", 0.6436, 0.4716, 0.9578], ["O", 0.7884, 0.774, 0.547], ["O", 0.632, 0.8461, 0.6292], ["Zr", 0.438, 0.3345, 0.5783], ["O", 0.0524, 0.5277, 0.7098], ["Zr", 0.2962, 0.403, 0.7803], ["O", 0.2876, 0.133, 0.6846], ["O", 0.7496, 0.509, 0.6822], ["Zr", 0.1653, 0.666, 0.7182], ["O", 0.2226, 0.8877, 0.5406], ["O", 0.2782, 0.5362, 0.7364], ["Zr", 0.3401, 0.1665, 0.7483], ["O", 0.8418, 0.8844, 0.9618], ["O", 0.1601, 0.9029, 0.8136], ["O", 0.5852, 0.5973, 0.7878], ["Zr", 0.9179, 0.6126, 0.8892], ["Si", 0.1975, 0.9411, 0.7633], ["O", 0.6101, 0.3305, 0.5744], ["O", 0.4197, 0.7642, 0.6186], ["O", 0.6506, 0.9687, 0.563], ["O", 0.005, 0.7466, 0.6968], ["O", 0.6138, 0.4185, 0.8749], ["O", 0.6232, 0.2223, 0.7928], ["O", 0.409, 0.8563, 0.9658], ["O", 0.3565, 0.3418, 0.7214], ["Zr", 0.2262, 0.7423, 0.8263], ["O", 0.0368, 0.2917, 0.6939], ["Si", 0.1442, 0.6143, 0.5543], ["O", 0.4633, 0.1262, 0.9453], ["Zr", 0.9837, 0.9287, 0.6873], ["O", 0.3073, 0.2188, 0.6092], ["O", 0.8488, 0.222, 0.8971], ["O", 0.5441, 0.6818, 0.948], ["Zr", 0.7537, 0.602, 0.5684], ["Zr", 0.8935, 0.6078, 0.6747], ["O", 0.654, 0.1544, 0.5118], ["O", 0.3583, 0.2444, 0.5286], ["O", 0.0381, 0.343, 0.8605], ["O", 0.1622, 0.8893, 0.6516], ["O", 0.6263, 0.0782, 0.6515], ["Zr", 0.3649, 0.471, 0.681], ["Si", 0.5945, 0.1316, 0.9304], ["O", 0.0504, 0.2584, 0.9362], ["Zr", 0.4428, 0.6183, 0.579], ["O", 0.0995, 0.007, 0.7357], ["O", 0.8262, 0.6385, 0.7402], ["Zr", 0.9724, 0.1173, 0.5824], ["Zr", 0.6244, 0.914, 0.6899], ["O", 0.8046, 0.945, 0.6759], ["O", 0.956, 0.1248, 0.81], ["O", 0.5026, 0.1545, 0.7217], ["Zr", 0.527, 0.2995, 0.8402], ["O", 0.711, 0.2369, 0.7131], ["O", 0.2165, 0.3854, 0.9185], ["O", 0.8246, 0.6898, 0.625], ["O", 0.6683, 0.6044, 0.5084], ["O", 0.8854, 0.2518, 0.5429], ["Zr", 0.9919, 0.1561, 0.8749], ["O", 0.9747, 0.353, 0.7802], ["O", 0.0069, 0.7024, 0.9411], ["Zr", 0.9301, 0.7123, 0.785], ["O", 0.5947, 0.8596, 0.8847], ["Zr", 0.7818, 0.8828, 0.6], ["Zr", 0.7985, 0.1316, 0.6717], ["Si", 0.0301, 0.4307, 0.8175], ["Zr", 0.6472, 0.6031, 0.7272], ["Si", 0.0817, 0.3782, 0.9103], ["O", 0.9561, 0.5447, 0.8265], ["O", 0.9882, 0.0985, 0.652], ["O", 0.1771, 0.1212, 0.5084], ["Si", 0.1437, 0.7131, 0.9297], ["O", 0.6065, 0.5624, 0.6006], ["O", 0.0904, 0.7056, 0.5875], ["O", 0.1482, 0.0682, 0.596], ["O", 0.2477, 0.0557, 0.9403], ["O", 0.3588, 0.3266, 0.975], ["O", 0.0221, 0.4942, 0.9211], ["Si", 0.6267, 0.1691, 0.7451], ["O", 0.6796, 0.0352, 0.7476], ["O", 0.4956, 0.7515, 0.5402], ["O", 0.8403, 0.3622, 0.9749], ["O", 0.4527, 0.4758, 0.5358], ["O", 0.3172, 0.8423, 0.8713], ["O", 0.2382, 0.8285, 0.7352], ["O", 0.4002, 0.2588, 0.8787], ["Si", 0.0696, 0.4197, 0.6771], ["Zr", 0.3263, 0.846, 0.6639], ["Zr", 0.6423, 0.5751, 0.908], ["O", 0.953, 0.8911, 0.6208], ["O", 0.2808, 0.6387, 0.5514], ["O", 0.3817, 0.4797, 0.6144], ["Zr", 0.0251, 0.2075, 0.755], ["O", 0.9911, 0.9779, 0.5429], ["O", 0.7555, 0.2588, 0.6298], ["Zr", 0.1049, 0.876, 0.5886], ["O", 0.0501, 0.2697, 0.5988], ["O", 0.529, 0.5167, 0.6922], ["O", 0.1953, 0.3928, 0.659], ["O", 0.1014, 0.6932, 0.7819], ["O", 0.8024, 0.4916, 0.8965], ["Zr", 0.6633, 0.1574, 0.5803], ["O", 0.3956, 0.2605, 0.7971], ["O", 0.888, 0.7492, 0.8446], ["O", 0.4938, 0.1464, 0.5862], ["O", 0.4324, 0.4615, 0.8182], ["O", 0.4995, 0.3086, 0.6466], ["O", 0.175, 0.143, 0.8729], ["O", 0.6204, 0.197, 0.8852], ["O", 0.4251, 0.9888, 0.5278], ["O", 0.3674, 0.6709, 0.8054], ["O", 0.1008, 0.4857, 0.56], ["Zr", 0.1799, 0.9744, 0.8869], ["O", 0.6223, 0.762, 0.7162], ["Zr", 0.3023, 0.0868, 0.5587], ["O", 0.1116, 0.655, 0.5037], ["Zr", 0.8323, 0.0132, 0.7853], ["O", 0.4563, 0.9437, 0.6884], ["Zr", 0.7586, 0.8769, 0.8975], ["O", 0.8898, 0.5172, 0.5301], ["O", 0.7968, 0.457, 0.5989], ["O", 0.1605, 0.4645, 0.8104], ["O", 0.3079, 0.0161, 0.7723], ["O", 0.7661, 0.7014, 0.9099], ["Si", 0.4753, 0.5932, 0.819], ["Zr", 0.6542, 0.4077, 0.6378], ["O", 0.9792, 0.4689, 0.6411], ["Zr", 0.4495, 0.1296, 0.6523], ["Zr", 0.4584, 0.7909, 0.9062], ["Zr", 0.737, 0.3321, 0.9183], ["O", 0.6727, 0.017, 0.9369], ["O", 0.8987, 0.1016, 0.7284], ["O", 0.2818, 0.6743, 0.6725], ["O", 0.789, 0.9698, 0.8451], ["Zr", 0.9502, 0.4037, 0.5765], ["O", 0.0147, 0.9957, 0.892], ["O", 0.8135, 0.0657, 0.6], ["Zr", 0.5007, 0.8888, 0.5776], ["Zr", 0.1617, 0.2028, 0.6448], ["O", 0.5046, 0.637, 0.8684]]}, "structure_after_r2scan": {"lattice_angstrom": [[11.81, 0.0, 0.0], [0.0, 11.81, 0.0], [0.0, 0.0, 30.789]], "sites_fractional": [["In", 0.0487, 0.0025, 0.4797], ["In", 0.2457, 0.248, 0.4724], ["In", 0.9925, 0.5348, 0.4776], ["In", 0.2793, 0.7575, 0.4994], ["In", 0.5275, 0.043, 0.4815], ["In", 0.7763, 0.2415, 0.483], ["In", 0.5271, 0.51, 0.4783], ["In", 0.7303, 0.7506, 0.4805], ["P", 0.1176, 0.3883, 0.4351], ["P", 0.386, 0.1346, 0.4276], ["P", 0.1533, 0.8645, 0.4337], ["P", 0.3815, 0.6316, 0.4376], ["P", 0.6462, 0.3717, 0.4348], ["P", 0.896, 0.1165, 0.4341], ["P", 0.6226, 0.8893, 0.4346], ["P", 0.8685, 0.648, 0.4282], ["In", 0.0034, 0.2538, 0.3843], ["In", 0.2561, 0.0025, 0.384], ["In", 0.0114, 0.7613, 0.3841], ["In", 0.2554, 0.508, 0.3865], ["In", 0.5112, 0.26, 0.383], ["In", 0.7568, 0.0034, 0.3849], ["In", 0.4997, 0.7537, 0.3857], ["In", 0.7549, 0.505, 0.3838], ["P", 0.125, 0.125, 0.3356], ["P", 0.375, 0.375, 0.3356], ["P", 0.125, 0.625, 0.3356], ["P", 0.375, 0.875, 0.3356], ["P", 0.625, 0.125, 0.3356], ["P", 0.875, 0.375, 0.3356], ["P", 0.625, 0.625, 0.3356], ["P", 0.875, 0.875, 0.3356], ["In", 0.0, 0.0, 0.2877], ["In", 0.25, 0.25, 0.2877], ["In", 0.0, 0.5, 0.2877], ["In", 0.25, 0.75, 0.2877], ["In", 0.5, 0.0, 0.2877], ["In", 0.75, 0.25, 0.2877], ["In", 0.5, 0.5, 0.2877], ["In", 0.75, 0.75, 0.2877], ["P", 0.125, 0.375, 0.2397], ["P", 0.375, 0.125, 0.2397], ["P", 0.125, 0.875, 0.2397], ["P", 0.375, 0.625, 0.2397], ["P", 0.625, 0.375, 0.2397], ["P", 0.875, 0.125, 0.2397], ["P", 0.625, 0.875, 0.2397], ["P", 0.875, 0.625, 0.2397], ["In", 0.0, 0.25, 0.1918], ["In", 0.25, 0.0, 0.1918], ["In", 0.0, 0.75, 0.1918], ["In", 0.25, 0.5, 0.1918], ["In", 0.5, 0.25, 0.1918], ["In", 0.75, 0.0, 0.1918], ["In", 0.5, 0.75, 0.1918], ["In", 0.75, 0.5, 0.1918], ["P", 0.125, 0.125, 0.1438], ["P", 0.375, 0.375, 0.1438], ["P", 0.125, 0.625, 0.1438], ["P", 0.375, 0.875, 0.1438], ["P", 0.625, 0.125, 0.1438], ["P", 0.875, 0.375, 0.1438], ["P", 0.625, 0.625, 0.1438], ["P", 0.875, 0.875, 0.1438], ["In", 0.003, 0.9996, 0.0943], ["In", 0.2479, 0.2476, 0.0921], ["In", 0.0006, 0.503, 0.0931], ["In", 0.2471, 0.7451, 0.093], ["In", 0.4964, 0.0021, 0.0962], ["In", 0.7519, 0.2453, 0.0967], ["In", 0.4925, 0.5061, 0.0976], ["In", 0.7476, 0.7507, 0.0962], ["P", 0.1202, 0.378, 0.0411], ["P", 0.363, 0.1046, 0.0459], ["P", 0.1136, 0.8676, 0.0427], ["P", 0.3612, 0.6054, 0.0444], ["P", 0.6103, 0.3654, 0.0563], ["P", 0.8722, 0.122, 0.044], ["P", 0.6209, 0.8744, 0.0476], ["P", 0.8645, 0.6271, 0.0445], ["In", 0.9688, 0.2724, 0.9969], ["In", 0.2658, 0.9469, 0.9909], ["In", 0.9488, 0.7842, 0.9953], ["In", 0.2511, 0.4719, 0.9813], ["In", 0.4877, 0.2471, 0.0052], ["In", 0.7426, 0.9983, 0.998], ["In", 0.4892, 0.7419, 0.0065], ["In", 0.7417, 0.4759, 0.0094], ["O", 0.3587, 0.9765, 0.6118], ["O", 0.6386, 0.218, 0.965], ["O", 0.1579, 0.842, 0.9371], ["O", 0.1251, 0.6783, 0.8761], ["O", 0.2205, 0.6296, 0.9538], ["Zr", 0.2936, 0.2155, 0.9231], ["O", 0.8917, 0.867, 0.7586], ["O", 0.1754, 0.2363, 0.7643], ["O", 0.6353, 0.468, 0.956], ["O", 0.7793, 0.7689, 0.5458], ["O", 0.6172, 0.8391, 0.6266], ["Zr", 0.4243, 0.3259, 0.5761], ["O", 0.0454, 0.5167, 0.7082], ["Zr", 0.2867, 0.3936, 0.7775], ["O", 0.2742, 0.1208, 0.6836], ["O", 0.7428, 0.4988, 0.6801], ["Zr", 0.1592, 0.6531, 0.7168], ["O", 0.2145, 0.8846, 0.5422], ["O", 0.2778, 0.5236, 0.731], ["Zr", 0.3275, 0.1535, 0.7479], ["O", 0.8331, 0.8823, 0.9603], ["O", 0.1439, 0.8919, 0.8116], ["O", 0.5709, 0.591, 0.7846], ["Zr", 0.9083, 0.6078, 0.887], ["Si", 0.1839, 0.9311, 0.7619], ["O", 0.5963, 0.3239, 0.5743], ["O", 0.4095, 0.7574, 0.6171], ["O", 0.6333, 0.9604, 0.56], ["O", 0.9946, 0.7365, 0.6952], ["O", 0.6035, 0.4131, 0.8732], ["O", 0.61, 0.2123, 0.7915], ["O", 0.3991, 0.8525, 0.9642], ["O", 0.3455, 0.323, 0.7202], ["Zr", 0.2133, 0.734, 0.8256], ["O", 0.0246, 0.2824, 0.692], ["Si", 0.1311, 0.6098, 0.552], ["O", 0.452, 0.122, 0.9439], ["Zr", 0.9713, 0.9194, 0.6854], ["O", 0.2928, 0.2093, 0.6076], ["O", 0.8389, 0.2198, 0.8944], ["O", 0.5317, 0.6764, 0.9456], ["Zr", 0.7443, 0.596, 0.5663], ["Zr", 0.8855, 0.6003, 0.6724], ["O", 0.6461, 0.1503, 0.5115], ["O", 0.3455, 0.2371, 0.5272], ["O", 0.0328, 0.3368, 0.8584], ["O", 0.1446, 0.8873, 0.6496], ["O", 0.6113, 0.0707, 0.6494], ["Zr", 0.3634, 0.445, 0.6779], ["Si", 0.5832, 0.1276, 0.9294], ["O", 0.04, 0.2531, 0.9342], ["Zr", 0.4302, 0.6089, 0.5786], ["O", 0.087, 0.9996, 0.7345], ["O", 0.8161, 0.6287, 0.738], ["Zr", 0.9585, 0.1111, 0.5805], ["Zr", 0.6107, 0.9041, 0.6878], ["O", 0.7899, 0.9372, 0.6734], ["O", 0.9443, 0.1151, 0.8082], ["O", 0.4893, 0.1416, 0.7207], ["Zr", 0.5155, 0.2932, 0.8387], ["O", 0.6971, 0.2258, 0.7117], ["O", 0.207, 0.3803, 0.918], ["O", 0.812, 0.6814, 0.6236], ["O", 0.6525, 0.6078, 0.5083], ["O", 0.8752, 0.2461, 0.5414], ["Zr", 0.9816, 0.1515, 0.8727], ["O", 0.9626, 0.3415, 0.7788], ["O", 0.995, 0.6966, 0.94], ["Zr", 0.9222, 0.7035, 0.7819], ["O", 0.5806, 0.8589, 0.8844], ["Zr", 0.7675, 0.8764, 0.5982], ["Zr", 0.7851, 0.1228, 0.6701], ["Si", 0.02, 0.4217, 0.8149], ["Zr", 0.6399, 0.5927, 0.7249], ["Si", 0.0724, 0.3727, 0.9087], ["O", 0.9461, 0.5348, 0.8246], ["O", 0.9729, 0.0902, 0.6501], ["O", 0.1663, 0.1153, 0.5062], ["Si", 0.1318, 0.7081, 0.9285], ["O", 0.5953, 0.5577, 0.5988], ["O", 0.0741, 0.6993, 0.5852], ["O", 0.1329, 0.0623, 0.594], ["O", 0.2351, 0.0523, 0.9396], ["O", 0.3519, 0.3238, 0.974], ["O", 0.0108, 0.4879, 0.9191], ["Si", 0.6135, 0.1577, 0.7439], ["O", 0.6671, 0.0245, 0.746], ["O", 0.4558, 0.7494, 0.535], ["O", 0.8316, 0.3585, 0.9729], ["O", 0.4421, 0.4693, 0.5343], ["O", 0.3038, 0.8357, 0.8696], ["O", 0.2251, 0.8215, 0.7324], ["O", 0.3892, 0.255, 0.8775], ["Si", 0.0604, 0.4096, 0.6751], ["Zr", 0.3099, 0.8418, 0.6619], ["Zr", 0.6313, 0.5705, 0.9056], ["O", 0.9375, 0.883, 0.6191], ["O", 0.2676, 0.6276, 0.5531], ["O", 0.368, 0.472, 0.612], ["Zr", 0.0135, 0.1966, 0.7529], ["O", 0.9791, 0.972, 0.5409], ["O", 0.7423, 0.251, 0.6285], ["Zr", 0.0883, 0.8695, 0.5867], ["O", 0.0362, 0.2624, 0.598], ["O", 0.525, 0.5018, 0.6883], ["O", 0.186, 0.3797, 0.6575], ["O", 0.093, 0.684, 0.7798], ["O", 0.791, 0.4887, 0.8943], ["Zr", 0.6494, 0.1507, 0.5794], ["O", 0.3834, 0.2514, 0.7959], ["O", 0.8828, 0.7395, 0.8413], ["O", 0.4796, 0.141, 0.5848], ["O", 0.4212, 0.4542, 0.8164], ["O", 0.4786, 0.303, 0.6461], ["O", 0.1642, 0.1357, 0.871], ["O", 0.6093, 0.1929, 0.8842], ["O", 0.4109, 0.9839, 0.5257], ["O", 0.3523, 0.6615, 0.8028], ["O", 0.0834, 0.481, 0.5552], ["Zr", 0.1678, 0.9691, 0.8862], ["O", 0.6144, 0.7508, 0.7126], ["Zr", 0.2867, 0.0794, 0.5566], ["O", 0.1065, 0.6541, 0.5018], ["Zr", 0.8209, 0.0032, 0.7835], ["O", 0.4433, 0.9334, 0.6869], ["Zr", 0.7451, 0.874, 0.8971], ["O", 0.8736, 0.5106, 0.5279], ["O", 0.7847, 0.4497, 0.5974], ["O", 0.1493, 0.4571, 0.8055], ["O", 0.2955, 0.0035, 0.7722], ["O", 0.7548, 0.6989, 0.907], ["Si", 0.4623, 0.5867, 0.8165], ["Zr", 0.6437, 0.403, 0.6363], ["O", 0.9713, 0.4611, 0.6389], ["Zr", 0.4348, 0.1208, 0.6508], ["Zr", 0.4456, 0.7865, 0.9046], ["Zr", 0.7268, 0.3282, 0.9166], ["O", 0.6629, 0.014, 0.9363], ["O", 0.8862, 0.0911, 0.7265], ["O", 0.2616, 0.6765, 0.6686], ["O", 0.7778, 0.9589, 0.8432], ["Zr", 0.9373, 0.396, 0.5748], ["O", 0.0029, 0.9923, 0.891], ["O", 0.7992, 0.0576, 0.5975], ["Zr", 0.4835, 0.8824, 0.5757], ["Zr", 0.1485, 0.192, 0.6434], ["O", 0.4941, 0.6333, 0.8654]]}, "definitions": "The barrier for holes is the channel's valence edge less the insulator's, and that for electrons is the insulator's conduction edge less the channel's. By our own rule, the glass's valence edge passes over one filled level for every 20 anions, which in oxides usually puts it 0.2 to 0.7 eV under the highest, and with nitrogen can put it further. Its conduction edge passes over up to as many empty levels that are spread over fewer than ten atoms.", "run_times": ["r²SCAN and HSE06 on the channel's crystal in our DFT code (8 atoms): 28 s on 16 vCPUs (AMD EPYC).", "melt, quench and vibrations of the glass with PET-MAD, 6 runs (105 atoms): 1,976 to 2,163 s each on 4 vCPUs (AMD EPYC).", "r²SCAN relaxation of the glass in our DFT code, 6 runs (105 atoms): 172 to 545 s each on 16 vCPUs (AMD EPYC, Intel Xeon).", "levels of the glass in our DFT code, once with HSE06 and twice with dielectric-dependent PBE0, 6 runs (105 atoms): 219 to 463 s each on 16 vCPUs (AMD EPYC, Intel Xeon).", "melt and quench of the insulator on the channel with PET-MAD, 10 runs (235 atoms): 772 to 1,192 s each on 16 vCPUs (AMD EPYC, Intel Xeon).", "r²SCAN relaxation of the stack in our DFT code, 10 runs (235 atoms): 245 to 734 s each on 16 vCPUs (AMD EPYC, Intel Xeon)."]}